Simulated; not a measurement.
{"material": "amorphous SiO₂/largely crystalline HfO₂ with an oxide layer of 75% Lu and 25% Gd", "family": "dipole layers between amorphous silica and largely crystalline hafnia", "design": {"dopant": "Lu", "codopant": "Gd", "share": 25}, "added_cations_1e14_per_cm2": {"Gd": 1.81, "Lu": 5.44}, "method": "Learned potentials made this structure. NEP89 quenched the two films, and PET-MAD relaxed them, and then, with every mass set to 25 u, melted the middle of the stack at 5000 K, held it at 3200 K for 4.5 ps, cooled it to 1400 K in 9 ps and then to 100 K, and relaxed it. r²SCAN in VASP at 420 eV (PAW, Γ point, dipole correction) then relaxed it for up to 12 steps, towards 0.12 eV/Å. Atoms tagged 0 stayed where the potentials put them, and those tagged 2 moved as one body. A threshold shift is the vacuum step of a blank, which is the same stack with a layer of HfO₂, less this stack's. The learned potential is poor for open 4f shells, so it melted Y in place of Gd, and only the DFT relaxation tells the two apart. There Gd is trivalent, with its 4f electrons held in the core, so their levels are left out of the gap. Our DFT code has no PAW file of Eu, Gd or Yb with 4f in the core, so VASP calculated these cells. The undoped ones are our DFT code's.", "check_against_measurements": "This method missed its check: for six elements, differences between mean shifts were 0.32 V off, where 0.25 was allowed and predicting no change gives 0.44. That supports a large change's direction, and not its size. The other quantities are unchecked. Measured with Gd alone, in other stacks: about −0.35 V from a cap of unknown dose, though +0.11 V without the gate's silicon overlayer (Caraveo-Frescas et al., Applied Physics Letters, 2012). No measured shift was compared for Lu.", "limits": "There is no silicon channel, gate metal or fixed charge, and the layer was put at the interface by hand. The potentials have no explicit long-range electrostatics. PET-MAD's energies favour large dipoles more than r²SCAN's do, so it probably exaggerates differences between layers. The slab's free faces can set its gap. The melt's height is fixed by an assumed volume for each oxide, which the added thickness mostly repeats.", "note": "This is one small glass. Its step scatters from glass to glass by 0.6 to 1.2 V, depending on the layer, so only the mean of many is a prediction. A state's shares are of its weight inside VASP's PAW spheres, and another division would give other shares.", "zero_of_the_shifts": "The blank only adds HfO₂ to HfO₂, which should shift nothing, yet its vacuum step lies 0.26 ± 0.05 V from that of the stack with no layer, for an unknown cause. So the zero of these shifts is unsure by about that much, and those from the blank were mostly more negative than the measured ones.", "threshold_shift_of_all_cells_V": {"mean": -0.373, "standard_error": 0.072, "cells": 128, "mean_from_the_stack_with_no_layer": -0.108}, "r2SCAN": {"vacuum_step_hafnia_less_silica_eV": -0.851, "slab_gap_eV": 4.542, "highest_filled_state_shares": {"O": 0.93, "Si": 0.0, "Hf": 0.06, "Gd": 0.01, "Lu": 0.01}, "lowest_empty_state_shares": {"O": 0.21, "Si": 0.02, "Hf": 0.38, "Gd": 0.09, "Lu": 0.3}, "threshold_shift_V": -0.926, "largest_force_left_eV_per_angstrom": 0.751, "dopants": {"Gd": {"effective_coordination_number": 5.61, "oxygen_bond_angstrom": 2.313, "share_of_its_oxygens_on_Si": 0.5, "share_of_its_oxygens_on_Hf": 0.58}, "Lu": {"effective_coordination_number": 5.25, "oxygen_bond_angstrom": 2.194, "share_of_its_oxygens_on_Si": 0.46, "share_of_its_oxygens_on_Hf": 0.65}}, "Si_O_Si_bridges": 38, "oxygens_on_one_Si": 20, "O_O_bonds": 0}, "structure_from_the_learned_potentials": {"cell_angstrom": [10.5, 10.5, 30.0], "elements": "O O Si O Si Si Si O O O O Si O O O O O O O Si O Si O Si O Si Si O O Si O Si O O O O O Si O O Si O Si Si O O Si O O O O Si Si O O O Si O Si O O O O O O O O Si O Si Si O O O O O Hf O O Hf Hf Hf O O Hf O O O O O Hf O O Hf Hf Hf Hf O O O O O Hf O Hf O O O Hf O O O O O O O Hf Hf Hf Hf Hf O Hf Hf O O O O O O Hf O O Hf O O O Hf O O Hf O O O O O O O Gd O O O Lu Lu Lu O Lu Lu Lu O O O Gd O", "tags": "10101110010010010110101010010010010000111011101000000100111001110110001011212111111121122221121212111121122121122222111111212111111121111221111111111111111111111111", "positions_angstrom": [[3.564, 1.344, 10.356], [4.858, 1.587, 7.962], [4.937, 6.867, 9.887], [4.294, 5.002, 7.041], [0.791, 3.407, 11.362], [2.813, 5.558, 11.796], [6.09, 7.013, 17.273], [9.667, 4.363, 6.445], [8.791, 8.791, 8.588], [7.097, 4.911, 12.39], [9.619, 6.216, 8.108], [8.195, 3.984, 7.066], [5.626, 0.245, 11.536], [8.882, 0.385, 5.494], [7.023, 5.058, 6.71], [10.496, 3.236, 9.962], [2.601, 3.229, 6.229], [6.621, 2.403, 13.358], [0.269, 0.394, 16.617], [2.325, 1.642, 6.33], [6.609, 6.106, 16.04], [7.65, 1.052, 6.34], [5.548, 2.932, 11.128], [9.894, 7.629, 8.845], [6.732, 3.003, 16.069], [5.708, 5.776, 7.297], [1.197, 8.036, 6.569], [9.83, 7.546, 12.97], [0.794, 8.129, 8.166], [0.125, 5.529, 7.015], [5.503, 8.088, 10.863], [8.999, 10.402, 8.594], [2.305, 1.253, 7.933], [3.882, 1.779, 12.927], [0.942, 1.291, 5.587], [7.701, 0.554, 7.892], [5.988, 5.991, 8.885], [3.509, 1.893, 8.84], [5.083, 0.694, 15.336], [0.985, 9.323, 12.051], [4.686, 1.607, 11.526], [0.524, 9.231, 5.716], [5.268, 9.21, 12.05], [6.849, 3.375, 12.033], [0.861, 1.952, 12.123], [8.339, 3.732, 8.663], [3.063, 5.599, 14.812], [3.242, 3.494, 8.849], [4.696, 9.592, 7.406], [5.389, 7.23, 6.636], [7.774, 2.646, 6.287], [4.857, 0.524, 6.704], [4.173, 8.086, 7.313], [8.193, 2.83, 11.244], [3.883, 7.493, 8.807], [3.593, 0.827, 5.721], [8.973, 2.673, 9.809], [7.411, 7.651, 18.093], [0.475, 7.836, 11.816], [1.544, 5.079, 7.675], [6.196, 0.616, 5.806], [2.379, 9.94, 15.273], [3.369, 5.142, 13.266], [10.146, 7.492, 10.432], [0.556, 6.672, 5.948], [9.107, 1.014, 9.799], [2.154, 4.209, 11.177], [10.387, 0.167, 6.074], [2.803, 8.039, 6.453], [2.924, 4.26, 7.444], [1.314, 9.676, 16.519], [10.269, 0.291, 7.684], [5.065, 2.616, 21.195], [8.507, 0.809, 21.669], [6.104, 4.362, 22.683], [1.991, 5.847, 17.868], [1.829, 6.108, 23.659], [5.056, 6.12, 21.231], [3.145, 4.457, 19.822], [6.707, 2.418, 18.1], [7.978, 4.651, 16.118], [9.849, 2.333, 13.577], [7.744, 9.558, 15.807], [8.49, 7.993, 21.685], [9.514, 0.86, 23.437], [1.478, 5.623, 15.102], [2.18, 9.65, 17.899], [6.102, 0.861, 22.69], [8.3, 2.609, 23.784], [3.158, 7.86, 23.621], [6.992, 6.114, 22.064], [8.155, 0.965, 17.814], [8.735, 3.791, 14.421], [1.829, 9.605, 23.663], [4.051, 7.866, 21.726], [6.992, 2.611, 22.065], [1.604, 6.18, 19.91], [8.298, 6.104, 23.78], [7.726, 4.249, 18.071], [2.091, 2.635, 17.743], [9.12, 0.467, 13.833], [9.986, 9.488, 18.955], [9.516, 4.36, 23.424], [3.727, 7.01, 15.117], [0.324, 6.146, 16.635], [3.154, 0.858, 23.61], [0.077, 2.602, 22.721], [0.467, 8.296, 16.208], [6.992, 9.612, 22.068], [8.53, 4.189, 21.684], [2.559, 6.057, 21.789], [8.298, 9.606, 23.79], [0.076, 6.107, 22.724], [0.076, 9.606, 22.732], [6.102, 7.862, 22.691], [0.789, 4.355, 24.497], [4.101, 4.365, 21.78], [4.079, 0.862, 21.748], [8.958, 7.808, 19.674], [9.007, 4.41, 19.68], [7.053, 9.698, 17.742], [5.445, 8.497, 16.881], [9.514, 7.86, 23.433], [0.347, 2.396, 16.898], [3.156, 4.362, 23.609], [2.949, 7.854, 19.953], [3.103, 0.835, 19.866], [2.539, 9.626, 21.788], [10.032, 2.526, 18.852], [7.62, 9.62, 19.848], [3.723, 4.67, 17.88], [5.046, 9.608, 21.224], [0.789, 0.86, 24.506], [9.158, 0.751, 19.69], [1.699, 6.735, 11.891], [5.702, 0.545, 18.269], [0.454, 4.528, 20.291], [1.828, 2.607, 23.657], [0.788, 7.854, 24.504], [9.922, 6.279, 18.565], [1.519, 9.484, 19.924], [7.873, 6.057, 20.225], [0.556, 0.74, 20.428], [2.63, 2.646, 21.83], [10.331, 4.193, 12.42], [3.751, 4.38, 15.721], [0.735, 2.306, 14.886], [9.148, 6.429, 15.326], [2.138, 0.28, 13.071], [5.047, 6.087, 18.09], [3.797, 9.286, 12.754], [6.216, 9.031, 13.392], [4.41, 8.927, 14.956], [4.962, 2.729, 14.769], [9.359, 8.668, 14.811], [10.011, 4.267, 16.721], [7.005, 0.371, 14.236], [8.955, 5.566, 13.195], [1.536, 2.627, 19.995], [7.593, 2.552, 19.992], [0.445, 7.763, 20.443], [4.752, 2.942, 17.939], [3.676, 0.928, 17.833], [4.084, 5.913, 10.865]]}, "structure_after_r2SCAN": {"cell_angstrom": [10.5, 10.5, 30.0], "elements": "O O Si O Si Si Si O O O O Si O O O O O O O Si O Si O Si O Si Si O O Si O Si O O O O O Si O O Si O Si Si O O Si O O O O Si Si O O O Si O Si O O O O O O O O Si O Si Si O O O O O Hf O O Hf Hf Hf O O Hf O O O O O Hf O O Hf Hf Hf Hf O O O O O Hf O Hf O O O Hf O O O O O O O Hf Hf Hf Hf Hf O Hf Hf O O O O O O Hf O O Hf O O O Hf O O Hf O O O O O O O Gd O O O Lu Lu Lu O Lu Lu Lu O O O Gd O", "tags": "10101110010010010110101010010010010000111011101000000100111001110110001011212111111121122221121212111121122121122222111111212111111121111221111111111111111111111111", "positions_angstrom": [[3.521, 1.291, 10.33], [4.858, 1.587, 7.962], [4.914, 6.797, 9.867], [4.294, 5.002, 7.041], [0.868, 3.119, 11.261], [2.831, 5.302, 11.691], [6.178, 6.287, 17.082], [9.667, 4.363, 6.445], [8.791, 8.791, 8.588], [6.954, 4.606, 12.668], [9.619, 6.216, 8.108], [8.195, 3.984, 7.066], [5.508, 0.039, 11.417], [8.882, 0.385, 5.494], [7.023, 5.058, 6.71], [10.496, 3.125, 9.891], [2.601, 3.229, 6.229], [6.563, 1.986, 13.31], [0.269, -0.344, 16.4], [2.325, 1.642, 6.33], [6.692, 5.3, 15.894], [7.65, 1.052, 6.34], [5.522, 2.749, 11.139], [9.894, 7.629, 8.845], [7.082, 2.064, 15.89], [5.708, 5.776, 7.297], [1.197, 8.036, 6.569], [9.731, 7.045, 12.896], [0.794, 8.129, 8.166], [0.125, 5.529, 7.015], [5.559, 7.926, 10.853], [8.999, 10.402, 8.594], [2.305, 1.253, 7.933], [3.895, 1.53, 12.962], [0.942, 1.291, 5.587], [7.701, 0.554, 7.892], [5.988, 5.991, 8.885], [3.509, 1.893, 8.84], [5.052, 0.13, 15.315], [0.913, 8.915, 12.458], [4.645, 1.429, 11.521], [0.524, 9.231, 5.716], [5.298, 9.038, 12.028], [6.793, 3.106, 12.115], [0.936, 1.605, 11.904], [8.339, 3.732, 8.663], [3.172, 5.161, 14.662], [3.242, 3.494, 8.849], [4.696, 9.592, 7.406], [5.389, 7.23, 6.636], [7.774, 2.646, 6.287], [4.857, 0.524, 6.704], [4.173, 8.086, 7.313], [8.181, 2.813, 11.239], [3.883, 7.493, 8.807], [3.593, 0.827, 5.721], [8.942, 2.643, 9.801], [7.508, 6.899, 17.904], [0.431, 7.508, 11.868], [1.544, 5.079, 7.675], [6.196, 0.616, 5.806], [2.524, 9.393, 15.332], [3.477, 4.858, 13.099], [10.175, 7.486, 10.417], [0.556, 6.672, 5.948], [9.068, 0.979, 9.817], [2.219, 3.932, 11.086], [10.387, 0.167, 6.074], [2.803, 8.039, 6.453], [2.924, 4.26, 7.444], [1.371, 8.965, 16.435], [10.269, 0.291, 7.684], [5.223, 1.817, 20.962], [8.644, 0.006, 21.465], [6.242, 3.553, 22.458], [2.088, 5.082, 17.709], [1.968, 5.3, 23.435], [5.198, 5.312, 21.027], [3.315, 3.634, 19.602], [6.827, 1.646, 17.945], [8.116, 3.915, 15.986], [9.997, 1.887, 13.397], [7.842, 8.955, 15.703], [8.619, 7.178, 21.475], [9.653, 0.051, 23.213], [1.587, 5.09, 14.942], [2.177, 8.915, 17.835], [6.241, 0.053, 22.465], [8.439, 1.801, 23.559], [3.297, 7.051, 23.396], [7.13, 5.305, 21.84], [8.245, 0.198, 17.68], [8.832, 3.216, 14.236], [1.968, 8.797, 23.438], [4.205, 7.059, 21.521], [7.131, 1.802, 21.84], [1.755, 5.386, 19.755], [8.437, 5.295, 23.555], [7.832, 3.464, 17.907], [2.208, 1.868, 17.517], [9.112, 0.143, 13.69], [10.066, 8.707, 18.802], [9.654, 3.551, 23.2], [3.808, 6.569, 15.03], [0.43, 5.444, 16.489], [3.293, 0.049, 23.386], [0.216, 1.793, 22.496], [0.57, 7.582, 16.081], [7.131, 8.803, 21.843], [8.66, 3.399, 21.46], [2.721, 5.232, 21.574], [8.436, 8.797, 23.566], [0.215, 5.298, 22.499], [0.215, 8.797, 22.508], [6.24, 7.053, 22.467], [0.928, 3.546, 24.273], [4.255, 3.552, 21.575], [4.217, 0.064, 21.514], [9.066, 7.005, 19.476], [9.157, 3.632, 19.477], [7.132, 8.954, 17.642], [5.572, 7.799, 16.706], [9.653, 7.051, 23.208], [0.459, 1.668, 16.711], [3.295, 3.553, 23.385], [3.057, 7.059, 19.777], [3.274, 0.112, 19.643], [2.694, 8.843, 21.571], [10.175, 1.737, 18.641], [7.721, 8.829, 19.687], [3.831, 3.953, 17.683], [5.183, 8.796, 21.027], [0.927, 0.051, 24.282], [9.284, -0.015, 19.509], [1.649, 6.416, 11.815], [5.809, -0.17, 18.188], [0.606, 3.728, 20.061], [1.966, 1.798, 23.433], [0.926, 7.045, 24.28], [9.979, 5.483, 18.364], [1.6, 8.68, 19.798], [7.996, 5.258, 20.014], [0.691, -0.03, 20.234], [2.78, 1.849, 21.622], [10.456, 3.83, 12.399], [3.844, 3.908, 15.535], [0.922, 1.613, 14.686], [9.242, 5.789, 15.248], [2.202, -0.004, 13.181], [5.123, 5.383, 17.913], [3.832, 8.952, 12.754], [6.274, 8.863, 13.335], [4.52, 8.46, 14.829], [5.04, 2.193, 14.864], [9.444, 8.043, 14.774], [10.145, 3.527, 16.513], [7.168, 0.046, 14.404], [8.959, 5.068, 13.137], [1.712, 1.818, 19.784], [7.747, 1.744, 19.801], [0.551, 6.94, 20.231], [4.91, 2.247, 17.407], [3.788, 0.118, 17.486], [4.032, 5.79, 10.744]]}, "run_times": ["melt and quench of 2 cells with the learned potential PET-MAD, 64 runs (164 atoms): 4,223 to 5,994 s each on 4 vCPUs (AMD EPYC).", "r²SCAN relaxation in VASP, 128 runs (164 atoms): 2,207 to 19,687 s each on 16 vCPUs (AMD EPYC, Intel Xeon).", "HSE06 single point in VASP, 4 runs (164 atoms): 1,446 to 2,193 s each on 16 vCPUs (AMD EPYC)."]}